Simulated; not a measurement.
{"formula": "Ba2YAuO6", "space_group": "Fm-3m", "property": "shifts of the vibrations at Γ with pressure", "method": {"name": "harmonic modes at Γ, from force constants by perturbation theory in r²SCAN, in cells with 2% less and more volume, with the shape and atoms relaxed", "program": "The DFT code, with our own scripts for the modes and their slopes", "known_error": "In our tests on 14 insulators without moments, half of 62 measured slopes, all under 10 cm⁻¹ per GPa, were met within 0.4, and nine in ten within 1.1."}, "notes": ["A Grüneisen parameter is −d ln ν/d ln V, and a slope is that times the frequency over the bulk modulus, both at zero pressure and 0 K.", "In our tests, two codes' Grüneisen parameters differed by up to 0.15 for lines above 170 cm⁻¹, and mostly by up to 0.4 for those from 90 to 150, and none under 90 was compared. For a line near 90 cm⁻¹ that pressure softens fast, they were −5.9 and −4.4.", "Polar modes are taken at their transverse frequencies.", "The values leave out spin–orbit coupling.", "The remaining notes are on the crystal's structure and ground state.", "In our tests on compounds of Rh, Ir, Pd, Pt or Au with oxygen or a halogen, the gap in r²SCAN was typically 30 to 50% narrower than HSE06's, which may itself be too wide."], "structure": {"cell": {"a": 8.388}, "sites": [["Ba", "8c", 0.25, 0.25, 0.25], ["Y", "4a", 0, 0, 0], ["Au", "4b", 0.5, 0.5, 0.5], ["O", "24e", 0.2622, 0, 0]], "relaxed_in": "r²SCAN", "starting_structure": "a calculated one from the Open Quantum Materials Database"}, "values": {"highest_mode_slope_cm-1_per_GPa": 8.0, "highest_mode_gruneisen_parameter": 1.55, "least_gruneisen_parameter_of_modes_from_50_cm-1": 0.0, "modes": [{"frequency_cm-1": 61, "symmetry": "T1g", "allowed_in": "neither Raman nor infrared", "gruneisen_parameter": 0.0, "slope_cm-1_per_GPa": 0.0, "kinetic_energy_and_motion": "O 100%"}, {"frequency_cm-1": 103, "symmetry": "T2g", "allowed_in": "Raman", "gruneisen_parameter": 2.6, "slope_cm-1_per_GPa": 1.9, "kinetic_energy_and_motion": "Ba 99%"}, {"frequency_cm-1": 107, "symmetry": "T1u", "allowed_in": "infrared", "gruneisen_parameter": 3.1, "slope_cm-1_per_GPa": 2.3, "kinetic_energy_and_motion": "Ba 57%, Au 26%"}, {"frequency_cm-1": 225, "symmetry": "T1u", "allowed_in": "infrared", "gruneisen_parameter": 1.79, "slope_cm-1_per_GPa": 2.8, "kinetic_energy_and_motion": "Y 81%"}, {"frequency_cm-1": 272, "symmetry": "T2u", "allowed_in": "neither Raman nor infrared", "gruneisen_parameter": 1.01, "slope_cm-1_per_GPa": 1.9, "kinetic_energy_and_motion": "O 100%"}, {"frequency_cm-1": 315, "symmetry": "T2g", "allowed_in": "Raman", "gruneisen_parameter": 0.64, "slope_cm-1_per_GPa": 1.4, "kinetic_energy_and_motion": "O 99%"}, {"frequency_cm-1": 326, "symmetry": "T1u", "allowed_in": "infrared", "gruneisen_parameter": 0.8, "slope_cm-1_per_GPa": 1.8, "kinetic_energy_and_motion": "O 72%, Au 27%"}, {"frequency_cm-1": 603, "symmetry": "T1u", "allowed_in": "infrared", "gruneisen_parameter": 2.08, "slope_cm-1_per_GPa": 8.9, "kinetic_energy_and_motion": "O 91%; stretches Au–O"}, {"frequency_cm-1": 659, "symmetry": "Eg", "allowed_in": "Raman", "gruneisen_parameter": 1.87, "slope_cm-1_per_GPa": 8.7, "kinetic_energy_and_motion": "O 100%; stretches Au–O"}, {"frequency_cm-1": 728, "symmetry": "A1g", "allowed_in": "Raman", "gruneisen_parameter": 1.55, "slope_cm-1_per_GPa": 8.0, "kinetic_energy_and_motion": "O 100%; stretches Au–O"}], "bulk_modulus_GPa": 142}, "ground_state": {"method": "r²SCAN", "program": "dft", "energy_above_hull_meV_per_atom": 0, "magnetic_order": "none"}, "notes_on_the_results": {"notes": ["A separate calculation of its harmonic spectrum, by frozen waves, found no imaginary mode at its own wavevectors."]}, "run_times": {"this_property": ["r²SCAN relaxation in a fixed cell, 3 runs (10 atoms, 7×7×7 k-mesh): from 12 s (2 steps) to 14 s (3 steps) on 4 vCPUs (AMD EPYC), summing to 40 s.", "r²SCAN DFPT Γ-point phonons with their ground state, 3 runs (10 atoms, 5×5×5 k-mesh): 20 to 29 s each on 16 vCPUs (Intel Xeon), summing to 77 s.", "Together these used 23 vCPU-minutes."]}}